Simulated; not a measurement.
{"formula": "CaVAlO4", "space_group": "Pnma", "property": "random alloy", "of": {"alloy": "Ca(V1-xAlx)2O4", "x": 0.5}, "method": {"name": "r²SCAN+U (U = 1 eV on V) on a special quasirandom cell of 56 atoms, at 0 K and without the entropy of mixing; the gap is HSE06's without spin–orbit coupling, from that cell's highest filled level to its lowest empty one", "program": "The DFT code, and icet 4.0 for the arrangement", "known_error": "In our tests on seven magnetic oxides of Ti or V, HSE06's gap was 0.9 to 2.2 eV wider than the measured one."}, "notes": ["The gap is that of one small arrangement, whose outermost levels may lie on a few atoms, so it can differ in a larger cell.", "r²SCAN+U can choose the wrong magnetic order for an end member, or give one to a crystal that really has none.", "The distances are means over each shared site's 6 nearest atoms.", "V is spread evenly over 2 kinds of site, though real atoms may prefer one.", "The formation energy is relative to fcc Ca, fcc Al, V's fitted energy and O₂'s fitted energy."], "values": {"band_gap_eV": 2.82, "mixing_energy_meV_per_atom": 13.3, "interaction_parameter_eV_per_shared_site": 0.187, "formation_energy_eV_per_atom": -3.082, "net_spin_moment_μB_per_atom": null, "mean_sizes_of_spin_moments_in_atomic_spheres_μB": {"V": 1.5}, "density_g_per_cm3": 4.31, "volume_Å3_per_atom": 10.01, "volume_above_vegards_law_percent": 0.2, "mean_nearest_neighbour_distances_Å": {"V–O": 2.03, "Al–O": 1.95}}, "structure": {"cell": {"a": 9.047, "b": 2.957, "c": 10.475}, "sites": [["Ca", "4c", 0.2443, 0.25, 0.1539], [{"V": 0.5, "Al": 0.5}, "4c", 0.0657, 0.25, 0.3886], [{"V": 0.5, "Al": 0.5}, "4c", 0.0803, 0.25, 0.8955], ["O", "4c", 0.0781, 0.25, 0.5724], ["O", "4c", 0.2922, 0.25, 0.8415], ["O", "4c", 0.3848, 0.25, 0.5219], ["O", "4c", 0.477, 0.25, 0.2826]], "relaxed_in": "r²SCAN+U", "starting_structure": "one between the relaxed CaV2O4 and CaAl2O4, both begun in the structure of CaV2O4, which is a measured one from the Crystallography Open Database"}, "ground_state": {"method": "r²SCAN+U", "program": "dft", "energy_above_hull_meV_per_atom": 29}, "notes_on_the_results": {"notes": ["Among measured and predicted phases the hull is of CaAl2O4 (P2_1/m) and CaV2O4 (P2_1/c), and lies 16 meV per atom below the end members in this structure, from which the mixing energy is taken.", "The cell's spins were started in the antiferromagnetic order that was found for CaV2O4, with its ions' orbitals filled as in the end members. No other start was tried, so a lower state may exist, and a real alloy's spins may be disordered. The mixing energy is taken from each end member's own lowest state, which for CaAl2O4 has no moments.", "The cell's net moment of 0.14 μB per atom doesn't count as a value, since it depends on how this one arrangement shares the atoms between the two directions of spin.", "The structure is the supercell's average, in CaV2O4's symmetry, and the atoms lie up to 0.12 Å from its sites. A learned potential took the relaxation's first steps, and DFT finished it."]}, "run_times": {"this_property": ["The learned potential PET-OMat, first guess at the structure, which DFT may not use (28 atoms): 9 s on 4 vCPUs (Intel Xeon).", "r²SCAN+U single point, 123 runs (spin-polarised): from 12 s (28 atoms, 32 k-points) to 2.2 min (28 atoms, 56 k-points, light settings) on 16 vCPUs (AMD EPYC), summing to 84 min.", "r²SCAN+U single point, 7 runs (28 atoms): from 11 s (56 k-points, light settings) to 5.2 min (128 k-points, spin-polarised) on 4 vCPUs, summing to 11 min.", "r²SCAN+U single point, 4 runs (spin-polarised): from 4 s (28 atoms, 40 k-points) to 5 s (56 atoms, 72 k-points) on one H100 GPU, summing to 19 s.", "r²SCAN+U search for the lowest filling of the orbitals, 4 runs (spin-polarised, light settings): from 99 s (56 atoms, 4 k-points) to 5.2 min (28 atoms, 10 k-points) on 4 vCPUs, summing to 14 min.", "r²SCAN+U relaxation, 15 runs (spin-polarised): from 25 s (28 atoms, 144 k-points, 2 steps) to 2.9 min (56 atoms, 45 k-points, 9 steps) on 16 vCPUs, summing to 23 min.", "r²SCAN+U relaxation, 2 runs (spin-polarised): 2.5 min (56 atoms, 16 k-points, 10 steps) and 3.4 min (28 atoms, 40 k-points, 9 steps) on 4 vCPUs.", "r²SCAN+U single point, 2 runs (28 atoms, 56 k-points, spin-polarised, light settings): 64 to 85 s each on 16 vCPUs (AMD EPYC).", "r²SCAN+U single point with band energies, 3 runs (56 atoms, 72 k-points, spin-polarised): from 70 s (bands at 19 k-points) to 2.2 min (bands at 69 k-points) on 16 vCPUs (AMD EPYC), summing to 5.0 min.", "The learned potential PET-MAD, first guess at the structure, which DFT may not use (56 atoms): 30 s on 4 vCPUs (AMD EPYC).", "r²SCAN single point, 4 runs: from 10 s (28 atoms, 162 k-points) to 17 s (56 atoms, 24 k-points, spin-polarised) on 16 vCPUs (AMD EPYC), summing to 59 s.", "r²SCAN relaxation, 3 runs (56 atoms): from 10 s (12 k-points, 2 steps) to 21 s (24 k-points, 7 steps) on 16 vCPUs (AMD EPYC), summing to 46 s.", "r²SCAN single point with band energies, 2 runs (28 atoms, 162 k-points): 9 s (bands at 4 k-points) and 15 s (bands at 78 k-points) on 16 vCPUs (AMD EPYC).", "The learned potential PET-OMat, relaxations of the shaken end members, with the choice of their supercell (56 atoms): 62 s on 4 vCPUs (AMD EPYC).", "icet and the learned potential PET-OMat, search for a special quasirandom structure, and its relaxation to start DFT from (56 atoms): 36 s on 4 vCPUs (Intel Xeon).", "r²SCAN+U relaxation, unconverged, 2 runs (56 atoms, 18 k-points, spin-polarised, 6 steps): 2.5 to 3.0 min each on 16 vCPUs (AMD EPYC).", "r²SCAN+U relaxation (56 atoms, 18 k-points, spin-polarised, 5 steps): 82 s on 16 vCPUs (AMD EPYC).", "r²SCAN+U single point (56 atoms, 64 k-points, spin-polarised): 2.6 min on 16 vCPUs (AMD EPYC).", "r²SCAN+U single point with band energies, 2 runs (56 atoms, 64 k-points, spin-polarised): 4.1 min (bands at 58 k-points) and 4.8 min (bands at 94 k-points) on 16 vCPUs (AMD EPYC).", "HSE06 single point with band energies (56 atoms, 12 k-points, bands at 4 k-points, spin-polarised): 3.0 min on 32 vCPUs (AMD EPYC).", "Together these used 40 vCPU-hours and 19 s of an H100.", "Its runs, timed or not, include those on its pure end members."]}}